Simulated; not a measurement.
{"material": "amorphous Nb₂Zr₂O₉ on GaN", "family": "amorphous insulators on GaN and silicon carbide", "design": {"channel": "GaN", "host": "Zr", "guest": "Nb", "share": 0.5, "nitrogen": 0}, "what": "one cell of amorphous Nb₂Zr₂O₉", "formula": "Nb16Zr16O72", "method": "Quenched from the melt with the learned potential PET-MAD, which also gave the vibrations, and relaxed with its cell in r²SCAN (our DFT code). The gap with vibrations is from one snapshot, so its difference from the gap at rest is noisy. A gap is at Γ. It passes over one filled level for every 20 anions, and up to as many empty ones that are spread over fewer than ten atoms. The number of empty levels that are passed over is 0 in r²SCAN, 0 in HSE06, and in dielectric-dependent PBE0 0 at rest and 1 in the snapshot. So those four gaps may not all end on the same level. With no empty level passed over in each, and the same filled ones, the gaps would be 3.63, 4.68, 5.30 and 4.92 eV. Our DFT code is version 0.2.0, and VASP is version 6.6.1, in our patched build r10. PET-MAD gives forces in two ways, as the gradient of its energy and by a quicker direct prediction, which needn't agree with it. This cell was quenched with the gradient, and the glasses in the method's own check against measurements with the direct forces. The optical permittivity is from r²SCAN in VASP.", "check_against_measurements": {"summary": "Barriers for holes were compared with 18 photoemission values from three groups, mostly of simple oxides on GaN. A change of insulator within one group's values was 0.63 eV off, against 1.03 eV for predicting no change, but among the metal oxides alone it was hardly better than predicting no change. Barriers for electrons failed the same check (1.6 eV off, no better than no change), and oxynitrides, the interface's own dipole and the other properties are unchecked.", "properties": {"barrier for holes": {"bar": "missed, with an error in a change of 0.63 eV, where 0.5 was allowed and predicting no change gives 1.03", "least_change_taken_as_resolved": "0.65 eV"}}, "failed": {"barrier for electrons": "an error in a change of 1.63 eV, against a bar of 0.50 and 1.60 for predicting no change"}}, "known_limit": "Against 12 measured cases on GaN and SiC, ten of this method's conduction edges were within about 0.8 eV, as often high as low. MgO's was about 3 eV too low, and that of an oxide of Al and Ti 1.5 eV too high. So a change in the barrier for electrons between insulators was no better than predicting none.", "caveats": ["By our own rule, a cell is partly crystallised if its cations' strongest Bragg peak is over half a perfect crystal's. Glassy ones have 0.15 to 0.4 of it, and some lie between.", "The hybrid's gaps of these glasses can miss those of real films by about 2 eV either way. Silica's is 9.9 eV against a measured 8.9 (Afanas'ev and Stesmans, 2000), and MgO's barriers on GaN are 2.3 eV for holes and 0.1 for electrons, against a measured 1.2 and 2.8 (Supardan and colleagues, 2019)."], "quench_ps": 14.1, "partly_crystallised": false, "density_g_cm3": 4.382, "optical_permittivity_zz": 4.278, "gap_ev": {"r2scan": 3.634, "hse06": 4.684, "dielectric_dependent_pbe0": 5.304, "dielectric_dependent_pbe0_with_vibrations": 5.27}, "cations": {"Nb": {"anions_around": 5.5, "median_bond_angstrom": 1.953}, "Zr": {"anions_around": 6.562, "median_bond_angstrom": 2.105}}, "largest_force_left_ev_angstrom": 0.022, "structure_from_learned_potential": {"lattice_angstrom": [[11.592, 0.0, 0.0], [0.0, 11.592, 0.0], [0.0, 0.0, 11.592]], "sites_fractional": [["O", 0.923, 0.4092, 0.4791], ["Nb", 0.7761, 0.4454, 0.5461], ["Zr", 0.3566, 0.6297, 0.3074], ["Nb", 0.5066, 0.6102, 0.9914], ["O", 0.1359, 0.2027, 0.1893], ["O", 0.0971, 0.9431, 0.2489], ["O", 0.9207, 0.0793, 0.2269], ["Nb", 0.4828, 0.2984, 0.2185], ["Nb", 0.3431, 0.1531, 0.4751], ["O", 0.0515, 0.4721, 0.1077], ["O", 0.2311, 0.6693, 0.7199], ["O", 0.1387, 0.669, 0.9684], ["Nb", 0.0634, 0.1062, 0.2905], ["Zr", 0.9207, 0.4627, 0.3002], ["O", 0.6507, 0.7129, 0.9734], ["O", 0.4419, 0.6835, 0.5999], ["O", 0.6294, 0.7437, 0.6949], ["O", 0.3299, 0.3104, 0.1529], ["Zr", 0.6241, 0.5368, 0.2545], ["O", 0.7238, 0.2896, 0.9563], ["Zr", 0.8091, 0.7486, 0.7012], ["Nb", 0.5929, 0.6591, 0.5404], ["O", 0.8305, 0.4313, 0.707], ["O", 0.0054, 0.6047, 0.2939], ["O", 0.2528, 0.7107, 0.4416], ["O", 0.8466, 0.8523, 0.5791], ["O", 0.8789, 0.3284, 0.1681], ["O", 0.6474, 0.3398, 0.1972], ["O", 0.5068, 0.5835, 0.8301], ["Nb", 0.684, 0.8987, 0.9484], ["O", 0.4112, 0.7466, 0.9463], ["O", 0.5125, 0.3358, 0.8311], ["Zr", 0.4018, 0.9278, 0.9788], ["O", 0.3627, 0.8909, 0.7403], ["O", 0.2308, 0.7406, 0.2115], ["O", 0.1041, 0.103, 0.8312], ["O", 0.4814, 0.052, 0.5391], ["Nb", 0.0879, 0.9551, 0.8917], ["O", 0.4715, 0.273, 0.586], ["O", 0.288, 0.1149, 0.6237], ["O", 0.5502, 0.8912, 0.8515], ["O", 0.6925, 0.0572, 0.9563], ["Zr", 0.4659, 0.7488, 0.7671], ["O", 0.4311, 0.0832, 0.8911], ["O", 0.1317, 0.5072, 0.5415], ["O", 0.7409, 0.4847, 0.3845], ["Nb", 0.7648, 0.3833, 0.0779], ["O", 0.0545, 0.8285, 0.7941], ["O", 0.0416, 0.1725, 0.4326], ["Nb", 0.1037, 0.665, 0.8166], ["O", 0.5493, 0.9005, 0.0768], ["O", 0.1897, 0.3299, 0.9992], ["Zr", 0.1015, 0.6396, 0.1523], ["O", 0.8019, 0.5293, 0.1819], ["O", 0.2581, 0.2849, 0.4578], ["O", 0.2402, 0.5184, 0.2134], ["O", 0.8825, 0.8704, 0.3376], ["O", 0.2266, 0.9186, 0.9518], ["O", 0.989, 0.9656, 0.0131], ["Nb", 0.92, 0.4615, 0.8361], ["O", 0.0805, 0.2943, 0.665], ["O", 0.494, 0.2469, 0.0437], ["O", 0.5921, 0.4906, 0.6008], ["O", 0.7754, 0.8613, 0.0902], ["O", 0.0821, 0.491, 0.8156], ["Zr", 0.0934, 0.3352, 0.503], ["Zr", 0.417, 0.0451, 0.7135], ["Zr", 0.5923, 0.1872, 0.9006], ["Zr", 0.9269, 0.9102, 0.171], ["O", 0.709, 0.3014, 0.5487], ["O", 0.8333, 0.5148, 0.9676], ["Nb", 0.7666, 0.9104, 0.4381], ["O", 0.3882, 0.4815, 0.9911], ["O", 0.7636, 0.6157, 0.5776], ["Nb", 0.2633, 0.5946, 0.5524], ["O", 0.9603, 0.3177, 0.8882], ["Nb", 0.1633, 0.3751, 0.1716], ["O", 0.537, 0.6224, 0.3875], ["O", 0.9306, 0.6407, 0.7806], ["O", 0.348, 0.5159, 0.4436], ["Nb", 0.3573, 0.3287, 0.9705], ["O", 0.7499, 0.058, 0.504], ["O", 0.3459, 0.9727, 0.1395], ["Zr", 0.6229, 0.1535, 0.5648], ["O", 0.2617, 0.0509, 0.3788], ["O", 0.6508, 0.7945, 0.4689], ["O", 0.2998, 0.2854, 0.8242], ["O", 0.4674, 0.4473, 0.2696], ["O", 0.342, 0.4728, 0.6707], ["O", 0.0774, 0.3755, 0.3151], ["Zr", 0.123, 0.2751, 0.826], ["O", 0.5944, 0.1219, 0.731], ["O", 0.4677, 0.2021, 0.3443], ["O", 0.9539, 0.7355, 0.1095], ["Zr", 0.2752, 0.9027, 0.2696], ["Zr", 0.7893, 0.6735, 0.077], ["Nb", 0.4768, 0.4021, 0.683], ["O", 0.4753, 0.6521, 0.1628], ["O", 0.795, 0.8528, 0.8417], ["O", 0.6239, 0.512, 0.0658], ["O", 0.4206, 0.8171, 0.3188], ["O", 0.6896, 0.7017, 0.2218], ["O", 0.66, 0.9498, 0.313], ["Zr", 0.571, 0.8313, 0.2334]]}, "structure_after_r2scan": {"lattice_angstrom": [[11.678, -0.102, -0.103], [-0.102, 11.74, -0.169], [-0.103, -0.169, 11.33]], "sites_fractional": [["O", 0.9203, 0.4102, 0.4764], ["Nb", 0.7727, 0.4425, 0.5425], ["Zr", 0.3573, 0.6319, 0.3071], ["Nb", 0.5055, 0.6093, 0.9889], ["O", 0.1391, 0.2079, 0.1883], ["O", 0.1005, 0.9397, 0.2568], ["O", 0.9348, 0.0769, 0.2215], ["Nb", 0.4832, 0.3, 0.2192], ["Nb", 0.3409, 0.1654, 0.4758], ["O", 0.0452, 0.4731, 0.1111], ["O", 0.2389, 0.6701, 0.7253], ["O", 0.1365, 0.6789, 0.9713], ["Nb", 0.0764, 0.1075, 0.2919], ["Zr", 0.9237, 0.4669, 0.2983], ["O", 0.6477, 0.7116, 0.9723], ["O", 0.4487, 0.6697, 0.597], ["O", 0.6329, 0.7477, 0.6904], ["O", 0.3292, 0.3129, 0.1511], ["Zr", 0.6238, 0.5377, 0.2507], ["O", 0.7204, 0.2918, 0.9457], ["Zr", 0.8157, 0.7478, 0.7097], ["Nb", 0.6017, 0.6553, 0.5399], ["O", 0.828, 0.4243, 0.7041], ["O", 0.0093, 0.608, 0.302], ["O", 0.257, 0.713, 0.4478], ["O", 0.8501, 0.8527, 0.589], ["O", 0.8737, 0.3304, 0.1663], ["O", 0.6451, 0.3437, 0.1944], ["O", 0.5062, 0.5777, 0.8208], ["Nb", 0.6821, 0.9004, 0.9596], ["O", 0.4119, 0.7438, 0.9413], ["O", 0.4983, 0.3325, 0.8348], ["Zr", 0.405, 0.9228, 0.9837], ["O", 0.3786, 0.884, 0.7083], ["O", 0.2311, 0.7394, 0.2155], ["O", 0.0821, 0.0949, 0.8266], ["O", 0.4751, 0.0577, 0.5305], ["Nb", 0.0888, 0.947, 0.8816], ["O", 0.4698, 0.2789, 0.589], ["O", 0.2862, 0.1161, 0.6215], ["O", 0.5507, 0.8873, 0.8569], ["O", 0.6859, 0.0581, 0.9648], ["Zr", 0.4687, 0.7481, 0.7627], ["O", 0.4362, 0.0717, 0.8915], ["O", 0.1306, 0.5132, 0.546], ["O", 0.7391, 0.4953, 0.3842], ["Nb", 0.7621, 0.3852, 0.074], ["O", 0.0476, 0.8195, 0.7825], ["O", 0.0437, 0.1781, 0.4323], ["Nb", 0.1062, 0.662, 0.8155], ["O", 0.5512, 0.8956, 0.0897], ["O", 0.1858, 0.339, 0.9959], ["Zr", 0.0986, 0.6386, 0.1553], ["O", 0.802, 0.5307, 0.1802], ["O", 0.2559, 0.2934, 0.4632], ["O", 0.2405, 0.5202, 0.21], ["O", 0.885, 0.881, 0.3463], ["O", 0.2381, 0.9234, 0.9181], ["O", 0.0078, 0.9469, 0.0161], ["Nb", 0.9217, 0.4611, 0.835], ["O", 0.0743, 0.2998, 0.6678], ["O", 0.4901, 0.2465, 0.0435], ["O", 0.5955, 0.4894, 0.5977], ["O", 0.7783, 0.8608, 0.0977], ["O", 0.0829, 0.4958, 0.8177], ["Zr", 0.092, 0.3434, 0.5043], ["Zr", 0.4149, 0.043, 0.7079], ["Zr", 0.5888, 0.1839, 0.9009], ["Zr", 0.934, 0.9075, 0.1764], ["O", 0.7015, 0.3019, 0.5241], ["O", 0.8313, 0.5145, 0.964], ["Nb", 0.7715, 0.9133, 0.4511], ["O", 0.3866, 0.4808, 0.9848], ["O", 0.767, 0.6149, 0.5834], ["Nb", 0.2661, 0.597, 0.5543], ["O", 0.9599, 0.3216, 0.8915], ["Nb", 0.1631, 0.3775, 0.1694], ["O", 0.5359, 0.6258, 0.3839], ["O", 0.9306, 0.6349, 0.784], ["O", 0.3439, 0.518, 0.4389], ["Nb", 0.3559, 0.3279, 0.9684], ["O", 0.7485, 0.0562, 0.5282], ["O", 0.3373, 0.9653, 0.1397], ["Zr", 0.6173, 0.1558, 0.5558], ["O", 0.2578, 0.0629, 0.3711], ["O", 0.6588, 0.7901, 0.459], ["O", 0.2903, 0.2596, 0.8298], ["O", 0.4694, 0.4474, 0.27], ["O", 0.3382, 0.4664, 0.6714], ["O", 0.0778, 0.3808, 0.3156], ["Zr", 0.1152, 0.2626, 0.8283], ["O", 0.5882, 0.128, 0.727], ["O", 0.4684, 0.2084, 0.3492], ["O", 0.9517, 0.7311, 0.1151], ["Zr", 0.2752, 0.9002, 0.2773], ["Zr", 0.7877, 0.6723, 0.0755], ["Nb", 0.4766, 0.4107, 0.6881], ["O", 0.4729, 0.6467, 0.1587], ["O", 0.7939, 0.8506, 0.8539], ["O", 0.624, 0.5127, 0.0595], ["O", 0.4223, 0.8183, 0.3227], ["O", 0.689, 0.7004, 0.2214], ["O", 0.6629, 0.9591, 0.3252], ["Zr", 0.5786, 0.8309, 0.253]]}, "run_times": ["r²SCAN and HSE06 on the channel's crystal in our DFT code (4 atoms): 11 s on 16 vCPUs (Intel Xeon).", "melt and quench of the insulator on the channel with PET-MAD, 10 runs (281 atoms): 686 to 1,755 s each on 16 vCPUs (AMD EPYC, Intel Xeon).", "r²SCAN relaxation of the stack in our DFT code, 10 runs (371 atoms): 655 to 1,370 s each on 16 vCPUs (Intel Xeon).", "melt, quench and vibrations of the glass with PET-MAD, on its energy's gradient, 6 runs (104 atoms): 2,337 to 2,603 s each on 4 vCPUs (Intel Xeon).", "r²SCAN relaxation of the glass in our DFT code, 6 runs (104 atoms): 203 to 690 s each on 16 vCPUs (AMD EPYC, Intel Xeon).", "levels of the glass in our DFT code, once with HSE06 and twice with dielectric-dependent PBE0, 6 runs (104 atoms): 228 to 450 s each on 16 vCPUs (AMD EPYC, Intel Xeon)."]}